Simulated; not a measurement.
{"formula": "Ag2Sn2Te3", "space_group": "P2_1/c", "property": "Bader charges", "method": {"name": "r²SCAN+rVV10, with Bader's analysis of the density", "program": "our DFT code", "known_error": "In our tests on over 100 crystals, our DFT code's and VASP's mean charges of an element differed by 0.01 e in the median, and by about 0.3 e at most, in perchlorates, where our DFT code's match a calculation with all the electrons."}, "notes": ["Sites are numbered by element in the order of the structure's list, and are given only where an element's atoms differ by 0.05 e or more.", "A Bader charge is not an oxidation state: in a salt it's usually smaller, and in an alloy it also counts how the atoms share the space.", "Our own script averages the atoms' charges, and gives any maximum of the density on a bond between two like atoms of a non-metal or metalloid to those atoms.", "Electrons between the atoms, as in an electride, count as an atom's unless the density has a maximum there.", "The values leave out spin–orbit coupling.", "The remaining notes are on the crystal's structure and ground state.", "r²SCAN+rVV10 puts Cu's and Ag's filled d levels too high, so such a compound's gap is typically 0.6 to 1.1 eV too narrow, and can close."], "structure": {"cell": {"a": 6.753, "b": 8.701, "c": 7.763, "beta": 117.31}, "sites": [["Ag", "4e", 0.4363, 0.1338, 0.0632], ["Sn", "4e", 0.1346, 0.6799, 0.875], ["Te", "2a", 0, 0, 0], ["Te", "4e", 0.3095, 0.0868, 0.6527]], "relaxed_in": "r²SCAN+rVV10", "starting_structure": "a calculated one from the Alexandria database"}, "values": {"mean_charges_e": {"Ag": 0.13, "Sn": 0.66, "Te": -0.52}, "charges_of_unlike_sites_e": {"Te1": -0.6, "Te2": -0.48}, "mean_basin_volumes_Å3": {"Ag": 21.4, "Sn": 27.2, "Te": 35.2}}, "ground_state": {"method": "r²SCAN+rVV10", "program": "our DFT code", "energy_above_hull_meV_per_atom": 103, "magnetic_order": "none"}, "run_times": {"this_property": ["Our DFT code, r²SCAN+rVV10 single point with Bader charges (14 atoms, 220 k-points): 24 s on 16 vCPUs (AMD EPYC)."]}}